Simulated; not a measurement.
{"material": "amorphous C₆₇Si₂₂H₁₁ at 2.117 g/cm³", "family": "covalent amorphous films", "design": {"base": "C", "second": "Si", "second_percent": 22, "third": "H", "third_percent": 11, "fourth": null, "fourth_percent": 0, "packing": 77}, "nominal_atomic_percent": {"C": 67.0, "H": 11.0, "Si": 22.0}, "method": "One cell of this glass, which learned potentials quenched from the melt and DFT then relaxed. One cell's values scatter about the glass's. Springs hindered gas molecules from forming while it was hot, and where there is Si they also hinder any O from bonding to C or H. The density is an input. So fast a quench leaves far more dangling bonds than a real film has, and the composition may really crystallise or unmix. VASP then calculated the cells in r²SCAN+rVV10 at one k-point, without spin. A cell counts as relaxed if no force is over 0.15 eV/Å. A learned potential proposes how the ions follow a strain or a field, and directions in which it slides are pinned. That can leave one cell's modulus a fifth too high. The moduli are Voigt's averages, an upper bound. Neighbours are counted within 0.4 Å of the sum of their covalent radii but not across four-membered rings, and their means are over the atoms other than hydrogen. The mean bond length averages each kind of bond's median, and leaves out bonds to hydrogen. The formation energy is from the elements' crystals and molecules, whose runs had their own cutoff and k-meshes, with no correction. The electrons' responses are plain r²SCAN's. The spectrum is of independent electrons on a finer mesh, with the empty bands raised by HSE06's shift. The index is at 633 nm, from ε∞ in a finite field, with that spectrum's dispersion. A defect's absorption can pull a cell's index below √ε∞.", "check_against_measurements": {"summary": "Against measurements on deposited films, at their measured densities, this method's mean error, and its root-mean-square error in a change, were: Young's modulus 15% high and 31% (9 cases, and 4 with no value); index 31% high and 76% (10 cases, and 7 with no value); dielectric constant κ 4% low and 23% (13 cases, and 1 with no value). Over amorphous materials of all sorts, they were 1% high and 2% for 50 bond lengths, and 1% high and 13% for 53 coordination numbers. The index did no better than predicting no change. No formation energy or thermal conductivity was compared.", "properties": {"Young's modulus": {"bar": "missed, with an error in a change of 31%, against a bar of 22% and 143% for predicting no change", "least_change_taken_as_resolved": "37%"}, "dielectric constant κ": {"bar": "missed, with an error in a change of 23%, against a bar of 15% and 40% for predicting no change", "least_change_taken_as_resolved": "27%"}, "mean bond length": {"bar": "missed, with an error in a change of 2.7% among films, against a bar of 2% and 22% for predicting no change", "least_change_taken_as_resolved": "4%"}, "mean coordination number": {"bar": "missed, with an error in a change of 13% (15% among films), against a bar of 10% and 69% for predicting no change", "least_change_taken_as_resolved": "17%"}}, "failed": {"refractive index": "an error in a change of 76%, against a bar of 3.5% and 18% for predicting no change"}}, "atoms_in_the_cell": {"C": 73, "H": 12, "Si": 24}, "density_g_per_cm3": 2.117, "youngs_modulus_gpa": 142.261, "mean_coordination": 3.32, "mean_bond_length_angstrom": 1.697, "formation_energy_ev_per_atom": 0.403, "pressure_gpa": 0.043, "bulk_modulus_gpa": 98.615, "shear_modulus_gpa": 56.472, "failures": [], "structure_from_the_learned_potential": {"cubic_cell_side_angstrom": 10.703, "positions_angstrom": {"C": [[8.359, 0.084, 3.495], [1.107, 5.281, 8.005], [4.945, 7.334, 7.648], [7.249, 6.785, 8.529], [9.216, 10.172, 0.898], [10.429, 6.74, 5.684], [5.427, 7.189, 1.488], [9.805, 7.529, 6.566], [4.368, 1.099, 10.288], [10.585, 4.733, 8.639], [9.192, 0.989, 6.446], [5.664, 9.551, 0.723], [2.73, 10.333, 9.255], [8.122, 5.599, 8.533], [5.12, 4.239, 6.878], [3.065, 0.197, 5.093], [2.157, 2.368, 4.652], [3.756, 8.231, 0.071], [1.436, 9.027, 3.418], [1.876, 6.452, 8.411], [3.675, 3.306, 0.12], [8.516, 9.068, 0.195], [2.472, 2.008, 8.976], [9.164, 8.108, 3.296], [6.585, 9.107, 8.295], [5.476, 2.939, 6.438], [7.66, 8.123, 0.959], [6.077, 2.612, 0.582], [6.775, 2.497, 6.754], [6.185, 0.132, 0.94], [4.123, 7.218, 0.974], [9.484, 5.602, 8.868], [0.057, 3.238, 8.675], [0.596, 10.091, 3.405], [5.884, 6.031, 2.2], [6.301, 8.285, 1.095], [5.361, 8.683, 7.722], [8.635, 8.852, 9.525], [4.319, 0.85, 5.298], [9.741, 10.333, 6.94], [3.235, 2.958, 5.343], [2.692, 8.041, 9.906], [4.785, 3.477, 0.928], [4.381, 2.202, 5.664], [1.29, 2.995, 3.622], [5.76, 8.833, 4.439], [4.531, 8.195, 4.495], [4.633, 9.698, 6.993], [7.133, 5.871, 2.712], [2.238, 5.867, 0.178], [2.104, 4.186, 7.838], [10.402, 3.865, 5.879], [0.633, 0.476, 4.254], [4.443, 9.442, 0.054], [5.963, 6.41, 7.974], [3.144, 5.542, 2.574], [3.115, 6.226, 1.23], [3.858, 10.522, 10.081], [6.837, 10.598, 8.372], [7.766, 3.313, 7.387], [2.174, 6.719, 9.74], [1.618, 7.775, 3.642], [6.032, 5.011, 7.595], [2.216, 9.06, 9.116], [2.142, 0.725, 8.615], [2.614, 5.933, 5.665], [7.538, 8.165, 8.773], [1.933, 0.966, 4.752], [5.521, 1.237, 0.387], [1.607, 3.099, 8.486], [3.564, 2.205, 9.896], [7.359, 4.554, 7.87], [7.399, 2.506, 1.399]], "H": [[6.337, 2.993, 10.287], [9.831, 6.583, 9.184], [0.046, 10.1, 6.572], [1.359, 8.886, 8.479], [5.22, 3.859, 3.607], [7.489, 0.167, 9.198], [1.115, 2.219, 2.862], [7.323, 4.98, 3.301], [10.032, 7.397, 7.618], [1.371, 0.555, 7.874], [4.309, 10.575, 7.543], [5.896, 0.408, 8.577]], "Si": [[7.338, 0.769, 6.721], [1.635, 4.441, 2.536], [8.463, 6.913, 2.094], [10.655, 2.755, 10.513], [0.732, 5.324, 6.16], [3.358, 9.129, 5.777], [8.693, 8.922, 6.271], [1.923, 4.019, 0.348], [10.465, 0.433, 10.589], [9.729, 10.114, 8.797], [3.352, 4.446, 6.412], [8.943, 3.378, 1.302], [10.512, 7.014, 3.903], [7.728, 0.733, 1.798], [9.648, 9.737, 2.628], [5.69, 10.357, 5.591], [3.175, 6.778, 4.048], [10.094, 5.183, 2.406], [9.608, 2.797, 7.14], [10.2, 3.338, 4.186], [7.699, 9.056, 4.174], [9.527, 1.137, 4.557], [4.759, 4.583, 2.414], [3.02, 7.155, 7.057]]}}, "structure_relaxed_by_dft": {"cubic_cell_side_angstrom": 10.703, "positions_angstrom": {"C": [[8.312, 0.045, 3.547], [1.11, 5.284, 8.022], [4.938, 7.367, 7.652], [7.239, 6.811, 8.541], [9.185, 10.213, 0.93], [10.377, 6.684, 5.685], [5.418, 7.2, 1.475], [9.808, 7.495, 6.594], [4.397, 1.108, 10.226], [10.577, 4.749, 8.611], [9.173, 0.98, 6.494], [5.641, 9.565, 0.725], [2.73, 10.334, 9.212], [8.119, 5.617, 8.534], [5.107, 4.26, 6.877], [3.05, 0.209, 5.118], [2.118, 2.358, 4.694], [3.72, 8.245, 0.086], [1.346, 8.951, 3.469], [1.868, 6.476, 8.407], [3.724, 3.316, 0.033], [8.497, 9.098, 0.213], [2.485, 2.0, 8.913], [9.089, 8.092, 3.346], [6.624, 9.139, 8.255], [5.46, 2.958, 6.432], [7.649, 8.167, 0.965], [6.122, 2.633, 0.558], [6.77, 2.525, 6.735], [6.18, 0.149, 0.927], [4.096, 7.233, 0.982], [9.475, 5.631, 8.858], [0.026, 3.256, 8.669], [0.583, 10.058, 3.469], [5.897, 6.023, 2.163], [6.277, 8.311, 1.098], [5.378, 8.699, 7.702], [8.646, 8.88, 9.553], [4.313, 0.859, 5.257], [9.708, 10.317, 7.019], [3.192, 2.941, 5.401], [2.651, 8.052, 9.919], [4.822, 3.48, 0.867], [4.362, 2.206, 5.679], [1.324, 2.957, 3.596], [5.748, 8.812, 4.432], [4.505, 8.198, 4.492], [4.657, 9.719, 6.971], [7.163, 5.85, 2.63], [2.208, 5.863, 0.195], [2.102, 4.187, 7.863], [10.377, 3.828, 5.77], [0.598, 0.414, 4.386], [4.419, 9.454, 0.053], [5.955, 6.432, 7.988], [3.166, 5.512, 2.573], [3.098, 6.224, 1.228], [3.853, 10.533, 10.054], [6.832, 10.63, 8.356], [7.76, 3.339, 7.367], [2.164, 6.722, 9.741], [1.554, 7.69, 3.627], [6.024, 5.03, 7.602], [2.188, 9.059, 9.101], [2.142, 0.716, 8.564], [2.6, 5.928, 5.668], [7.569, 8.194, 8.764], [1.885, 0.952, 4.838], [5.553, 1.252, 0.344], [1.591, 3.084, 8.472], [3.611, 2.22, 9.798], [7.352, 4.574, 7.867], [7.439, 2.499, 1.427]], "H": [[6.454, 3.014, 10.276], [9.821, 6.602, 9.221], [0.01, 10.07, 6.632], [1.318, 8.892, 8.479], [5.221, 3.83, 3.589], [7.472, 0.216, 9.192], [1.282, 2.18, 2.816], [7.373, 4.938, 3.191], [10.125, 7.392, 7.635], [1.346, 0.554, 7.845], [4.338, 10.595, 7.531], [5.877, 0.414, 8.565]], "Si": [[7.321, 0.8, 6.717], [1.668, 4.405, 2.512], [8.477, 6.939, 2.022], [10.662, 2.742, 10.586], [0.731, 5.289, 6.119], [3.344, 9.149, 5.769], [8.664, 8.875, 6.348], [1.975, 3.989, 0.337], [10.626, 0.385, 0.003], [9.733, 10.187, 8.89], [3.34, 4.449, 6.431], [9.052, 3.298, 1.621], [10.415, 6.945, 3.886], [7.734, 0.717, 1.791], [9.619, 9.719, 2.658], [5.689, 10.379, 5.558], [3.158, 6.737, 4.027], [10.202, 5.324, 2.14], [9.586, 2.795, 7.108], [10.179, 3.18, 4.077], [7.663, 9.018, 4.198], [9.5, 1.059, 4.633], [4.781, 4.558, 2.376], [2.986, 7.198, 7.059]]}}, "run_times": ["melt and quenches on learned NEPs in LAMMPS, and an anneal on PET-MAD-S 1.6, 6 runs (109 atoms): 5,145 to 5,301 s each on 4 vCPUs (AMD EPYC).", "r²SCAN+rVV10 relaxation in VASP, 5 runs (109 atoms): 280 to 1,528 s each on 16 vCPUs (AMD EPYC, Intel Xeon).", "a step, with no result, 3 runs: 47 to 96 s each on 16 vCPUs (AMD EPYC, Intel Xeon).", "r²SCAN+rVV10 elastic constants in VASP, 5 runs (109 atoms): 721 to 1,153 s each on 16 vCPUs (AMD EPYC).", "HSE06 levels in VASP, 3 runs (109 atoms): 94 to 114 s each on 16 vCPUs (AMD EPYC).", "r²SCAN optical spectrum in VASP, 3 runs (109 atoms): 456 to 596 s each on 16 vCPUs (AMD EPYC, Intel Xeon)."]}